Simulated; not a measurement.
{"formula": "TiSi", "space_group": "Pnma", "property": "barrier to an atom's migration", "of": {"atom": "Si", "mechanism": "interstitial", "path": "the easiest"}, "method": {"name": "r²SCAN in a supercell, on paths from nudged elastic bands in the learned potential PET-OMat", "program": "The DFT code, with UPET 0.3.1 and ASE 3.30 for the paths"}, "notes": ["The barrier is the least energy, above the lowest form of one isolated interstitial, at which the hops that were found join into an endless path. The energy to make the interstitial, its binding to other defects, and zero-point motion are left out.", "Each energy has its own size correction, for the strain between the defect and its periodic copies, which the potential finds in a cell of 256 atoms.", "Within one search, any second potential only recalculates the energies, with no atom moved, and its figures aren't given here.", "The search follows a limited number of forms and hops, and can miss a lower path.", "Fixed settings of the search for hops, unless a run says otherwise: BFGS relaxes the defect's forms to 0.015 eV/Å or for 150 steps, whichever comes first. A band starts with 5 to 9 images between its ends, and has springs of 1 eV/Å² and the improved tangent. FIRE moves it to 0.3 eV/Å or for 25 steps, and then, with its top image climbing and looser limits for the others, to 0.04 eV/Å or for 80 steps. A band that passes a resting place is split there. A top image that hasn't settled is then moved on its own, by BFGS. A hop is given up if its ends relax to other places, if over 0.12 eV/Å is left on its top image, or if an atom jumps over 2.2 Å between images. In a larger cell BFGS relaxes each form and saddle to 0.01 eV/Å or for 110 steps, with a saddle kept from moving along its band. Any band still running 120 minutes into the search is stopped, and so is any relaxation at 180 minutes.", "Fixed settings of DFT's correction of a hop: it takes up to 10 quasi-Newton steps, which start from the potential's force constants and move no atom over 0.2 Å. They end once the next is predicted to change the energy by under 0.02 eV, or 0.06 after the last that is allowed, and that change is added. A saddle whose first forces reach 0.15 eV/Å (rms) is also tested by a step off it."], "values": {"barrier_eV": 0.71, "path_crosses_the_crystal": "along a", "hops_calculated_in_DFT": [{"between": "two like interstitial sites", "atoms_move_by_Å": [2.32, 2.27], "saddle_above_the_lowest_form_eV": 0.71}], "neighbours_of_the_atom_that_moves_farthest": {"at_the_limiting_saddle": "4 Ti at 2.28 to 2.58 Å and 2 Si at 2.30 to 2.35 Å", "nearest_other_atom_there": "Si at 2.89 Å", "nearest_Ti_there_had_they_not_moved": "1.88 to 2.64 Å"}, "size_correction_in_the_barrier_eV": -0.02, "by_the_learned_potential_alone": {"barrier_eV": 0.58, "energies_along_the_limiting_hop_without_size_correction_eV": [0.0, 0.14, 0.49, 0.6, 0.51, 0.19, 0.0], "limiting_hop_bows_by_Å": 0.4}}, "structure": {"cell": {"a": 6.513, "b": 3.628, "c": 4.99}, "sites": [["Ti", "4c", 0.1759, 0.25, 0.1282], ["Si", "4c", 0.044, 0.25, 0.6449]], "relaxed_in": "r²SCAN", "starting_structure": "a calculated one from the Materials Project"}, "ground_state": {"method": "r²SCAN", "program": "dft", "energy_above_hull_meV_per_atom": 0, "magnetic_order": "none"}, "notes_on_the_results": {"notes": ["The supercell has 64 atoms and repeats every 10.0 Å, with the crystal's lattice held. The interstitial is neutral, since the crystal is a metal. PET-MAD was tried first, but didn't reach the saddle of a hop that might decide the barrier.", "The potential's own values, the hops' lengths and the size corrections come from structures that the learned potential PET-OMat relaxed and DFT didn't. The potential was trained on PBE.", "As the potential relaxes it, without DFT, the interstitial is at (0.36, 0.25, 0.46), with 4 Ti at 2.33 Å and 4 Si at 2.34 to 2.46 Å.", "On the potential's interstitial and saddle, r²SCAN found forces of 0.10 eV/Å (rms). Relaxing them in r²SCAN moved atoms by up to 0.09 Å. That took 1 step for the interstitial and 1 step for the saddle.", "Joining hops into one network in all three directions takes 1.61 eV, by a calculation that rests partly on structures which only the potential relaxed."]}, "run_times": {"this_property": ["The learned potential PET-MAD, relaxations and nudged elastic bands for an interstitial's hops (65 atoms, at least 9 paths, minima and saddles relaxed again with 257 atoms): 19 min on 16 vCPUs (AMD EPYC).", "The learned potential PET-OMat, relaxations and nudged elastic bands for an interstitial's hops (65 atoms, at least 14 paths, minima and saddles relaxed again with 257 atoms): 15 min on 16 vCPUs (AMD EPYC).", "The learned potential PET-OMat, finite-difference Hessian to precondition DFT's steps, 2 runs (65 atoms): 33 to 34 s each on 4 vCPUs (AMD EPYC).", "r²SCAN single point, 4 runs (65 atoms, 72 k-points): 84 s to 5.0 min each on 16 vCPUs, summing to 13 min.", "Together these used 13 vCPU-hours."]}}